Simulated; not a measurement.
{"material": "amorphous Nd₀.₇Dy₀.₃O₁.₅ on InAs", "family": "amorphous insulators on silicon, germanium and other cubic channels", "design": {"channel": "InAs", "host": "Nd", "guest": "Dy", "share": 0.3, "nitrogen": 0}, "what": "one periodic stack of amorphous Nd₀.₇Dy₀.₃O₁.₅ and InAs(001), with two interfaces", "formula": "Dy17In48Nd39As40O96", "method": "A stack is periodic, with two abrupt interfaces on InAs(001), and has no native oxide, interlayer, hydrogen or fixed charge. Both of the channel's faces end in In. The insulator has just enough extra anions to take the electrons of the faces' cut bonds. The insulator was melted and quenched between the faces by the learned potential PET-MAD, with every mass set to 25 u, under restraints that keep the channel whole, its back bonds free of anions, the anions apart and the film unpolarised. Then r²SCAN relaxed it for up to about eight steps at one k-point, with the channel's inner planes held, and lined up the two sides by the potentials at their atoms. The insulator's edges are medians over 6 cells of the glass alone, which PET-MAD quenched and r²SCAN relaxed. They are from PBE0 with 1/ε∞ of exact exchange, in one snapshot of PET-MAD's zero-point and 300 K vibrations. The channel's edges are HSE06's at r²SCAN's lattice, with the valence edge raised as spin–orbit coupling raises r²SCAN's. The code is our DFT code, but for the channel's lattice and spin–orbit shift and the glass's ε∞, which are VASP's.", "check_against_measurements": {"summary": "This method failed its check, against internal photoemission from one group on 12 channels and photoemission from seven groups on silicon. Between channels, a change in the insulator's conduction edge over the channel's valence edge was 0.68 eV off (root mean square), where 0.5 was allowed and predicting no change gives 0.70. A change of insulator was 0.69 eV off for electrons, against 0.64, and 0.87 for holes, against 0.92. Without silica, both were about twice as far off as predicting no change. Against internal photoemission, the conduction edges of insulators other than silica lay 0.5 eV too low on silicon, on average, and 0.5 eV too high on germanium. Barriers for holes were 0.7 eV too high on average, and Al₂O₃'s and HfO₂'s on silicon 0.9 to 2.3 eV too high. Nine of the alloy channels weren't compared, SiGe among them. The channel's gap, which the barrier for electrons subtracts, is unchecked, as are the density, the permittivity and the bonds.", "properties": {}}, "known_limit": "Where our DFT code holds a lanthanide's 4f shell in the core, it uses pslibrary's PAW files with an added f projector. That projector was set by agreement with VASP, so a repeat in VASP isn't wholly independent.", "caveats": ["The potential feels no long-range field, and it sets where the ions near the interface end up, and so the interface's dipole. Melting eight pairs again in r²SCAN moved their mean barriers by up to 0.7 eV, and the standard errors leave that out.", "A stack has a gap if r²SCAN gives it over 0.3 eV at its one k-point. The others are averaged in, and the mean is unsound if they are the majority.", "The learned potential treated Dy as Y. DFT has Dy with its 4f shell in the core, so the edges leave out any 4f levels.", "The learned potential treated Nd as La. DFT has Nd with its 4f shell in the core, so the edges leave out any 4f levels.", "By our own rule, a cell is partly crystallised if its cations' strongest Bragg peak is over half a perfect crystal's. Glassy ones have 0.15 to 0.4 of it, and some lie between.", "The hybrid's gaps of these glasses can miss those of real films by about 2 eV either way. Silica's is 9.9 eV against a measured 8.9 (Afanas'ev and Stesmans, 2000)."], "this_stack": {"electron_barrier_ev": 3.013, "hole_barrier_ev": 1.777, "r2scan_gap_at_one_k_point_ev": 1.167}, "mean_of_all_stacks": {"electron_barrier_ev": 3.007, "hole_barrier_ev": 1.781, "percent_with_a_gap": 100.0}, "partly_crystallised": false, "strongest_bragg_peak_of_the_cations": 0.243, "mean_atom_of_the_channel_faces": {"bonds_to_insulator_anions": 2.125, "bonds_to_insulator_cations": 0.0, "bonds_along_the_face": 0.0, "share_with_under_four_bonds": 0.0}, "largest_force_left_ev_angstrom": 0.144, "quench_ps": 13.8, "structure_from_learned_potential": {"lattice_angstrom": [[12.219, 0.0, 0.0], [0.0, 12.219, 0.0], [0.0, 0.0, 34.681]], "sites_fractional": [["In", 0.0331, 0.0225, 0.4523], ["In", 0.2543, 0.2274, 0.4348], ["In", 0.0128, 0.5174, 0.435], ["In", 0.2514, 0.7114, 0.4434], ["In", 0.5037, 0.0155, 0.444], ["In", 0.72, 0.2342, 0.4388], ["In", 0.4926, 0.557, 0.4464], ["In", 0.7316, 0.7728, 0.4432], ["As", 0.1271, 0.3712, 0.3975], ["As", 0.3813, 0.1157, 0.3922], ["As", 0.1342, 0.8752, 0.4057], ["As", 0.3737, 0.624, 0.3897], ["As", 0.6153, 0.3903, 0.4008], ["As", 0.88, 0.1217, 0.4042], ["As", 0.6179, 0.889, 0.3958], ["As", 0.8656, 0.6388, 0.4001], ["In", 0.9951, 0.2468, 0.3537], ["In", 0.2447, 0.9919, 0.3526], ["In", 0.0036, 0.7573, 0.3555], ["In", 0.2456, 0.4932, 0.3501], ["In", 0.5066, 0.2583, 0.3527], ["In", 0.7565, 0.0059, 0.3531], ["In", 0.5036, 0.7556, 0.3505], ["In", 0.7473, 0.4998, 0.3538], ["As", 0.125, 0.125, 0.3083], ["As", 0.375, 0.375, 0.3083], ["As", 0.125, 0.625, 0.3083], ["As", 0.375, 0.875, 0.3083], ["As", 0.625, 0.125, 0.3083], ["As", 0.875, 0.375, 0.3083], ["As", 0.625, 0.625, 0.3083], ["As", 0.875, 0.875, 0.3083], ["In", 0.0, 0.0, 0.2642], ["In", 0.25, 0.25, 0.2642], ["In", 0.0, 0.5, 0.2642], ["In", 0.25, 0.75, 0.2642], ["In", 0.5, 0.0, 0.2642], ["In", 0.75, 0.25, 0.2642], ["In", 0.5, 0.5, 0.2642], ["In", 0.75, 0.75, 0.2642], ["As", 0.125, 0.375, 0.2202], ["As", 0.375, 0.125, 0.2202], ["As", 0.125, 0.875, 0.2202], ["As", 0.375, 0.625, 0.2202], ["As", 0.625, 0.375, 0.2202], ["As", 0.875, 0.125, 0.2202], ["As", 0.625, 0.875, 0.2202], ["As", 0.875, 0.625, 0.2202], ["In", 0.0, 0.25, 0.1762], ["In", 0.25, 0.0, 0.1762], ["In", 0.0, 0.75, 0.1762], ["In", 0.25, 0.5, 0.1762], ["In", 0.5, 0.25, 0.1762], ["In", 0.75, 0.0, 0.1762], ["In", 0.5, 0.75, 0.1762], ["In", 0.75, 0.5, 0.1762], ["As", 0.125, 0.125, 0.1321], ["As", 0.375, 0.375, 0.1321], ["As", 0.125, 0.625, 0.1321], ["As", 0.375, 0.875, 0.1321], ["As", 0.625, 0.125, 0.1321], ["As", 0.875, 0.375, 0.1321], ["As", 0.625, 0.625, 0.1321], ["As", 0.875, 0.875, 0.1321], ["In", 0.9947, 0.0066, 0.0899], ["In", 0.2512, 0.2494, 0.088], ["In", 0.0045, 0.4953, 0.0861], ["In", 0.257, 0.7426, 0.0873], ["In", 0.5013, 0.9996, 0.0902], ["In", 0.7519, 0.2493, 0.0877], ["In", 0.5019, 0.504, 0.0866], ["In", 0.7526, 0.7433, 0.0864], ["As", 0.129, 0.3649, 0.0403], ["As", 0.3818, 0.1241, 0.0441], ["As", 0.1293, 0.8835, 0.0499], ["As", 0.3889, 0.633, 0.0374], ["As", 0.6329, 0.3791, 0.0417], ["As", 0.8821, 0.1303, 0.0412], ["As", 0.6177, 0.8747, 0.0452], ["As", 0.8864, 0.6256, 0.0391], ["In", 0.0221, 0.2279, 0.9908], ["In", 0.2478, 0.0037, 0.0029], ["In", 0.9926, 0.7928, 0.0033], ["In", 0.2655, 0.4902, 0.0008], ["In", 0.4928, 0.2599, 0.0015], ["In", 0.7584, 0.9875, 0.0054], ["In", 0.4736, 0.8072, 0.9936], ["In", 0.7871, 0.4742, 0.9972], ["Nd", 0.5613, 0.2598, 0.8447], ["Dy", 0.7725, 0.0722, 0.8428], ["O", 0.7715, 0.8181, 0.5932], ["O", 0.3565, 0.8588, 0.7858], ["O", 0.7139, 0.4488, 0.9431], ["O", 0.8627, 0.6941, 0.7001], ["O", 0.221, 0.9407, 0.5877], ["Nd", 0.2133, 0.7549, 0.9313], ["Nd", 0.7445, 0.8335, 0.732], ["O", 0.0935, 0.8326, 0.661], ["O", 0.9432, 0.4686, 0.4887], ["O", 0.1608, 0.576, 0.643], ["Nd", 0.5299, 0.7539, 0.6165], ["O", 0.1659, 0.5872, 0.9652], ["O", 0.8577, 0.6761, 0.526], ["Dy", 0.2868, 0.2734, 0.795], ["Dy", 0.7433, 0.7384, 0.8249], ["O", 0.9898, 0.5894, 0.5928], ["O", 0.9477, 0.4311, 0.8832], ["Nd", 0.7474, 0.2886, 0.749], ["Nd", 0.5157, 0.0676, 0.6979], ["Dy", 0.8021, 0.6365, 0.5873], ["O", 0.029, 0.5671, 0.7403], ["O", 0.2687, 0.3916, 0.7368], ["O", 0.5475, 0.8497, 0.9409], ["Nd", 0.5179, 0.2833, 0.5081], ["Dy", 0.8503, 0.8688, 0.5355], ["O", 0.2441, 0.6763, 0.7249], ["O", 0.1179, 0.6268, 0.4654], ["O", 0.9038, 0.9272, 0.711], ["O", 0.9994, 0.8558, 0.5814], ["Dy", 0.0489, 0.0238, 0.9191], ["Nd", 0.8952, 0.9028, 0.6419], ["Nd", 0.0518, 0.0361, 0.5658], ["O", 0.5552, 0.7432, 0.8293], ["O", 0.7255, 0.3159, 0.4931], ["O", 0.471, 0.4001, 0.5709], ["O", 0.562, 0.2348, 0.947], ["Nd", 0.9996, 0.8992, 0.8262], ["O", 0.1567, 0.1172, 0.9708], ["Nd", 0.0299, 0.5973, 0.5251], ["O", 0.6211, 0.6152, 0.5855], ["Nd", 0.6634, 0.0531, 0.5876], ["O", 0.3426, 0.5897, 0.82], ["O", 0.4358, 0.9449, 0.4931], ["Dy", 0.6332, 0.4407, 0.6047], ["Nd", 0.9352, 0.5326, 0.6734], ["O", 0.5651, 0.9299, 0.7432], ["O", 0.9056, 0.7644, 0.8577], ["O", 0.6874, 0.6643, 0.7645], ["O", 0.7012, 0.6845, 0.8886], ["O", 0.1485, 0.9118, 0.8739], ["O", 0.6217, 0.429, 0.7548], ["Nd", 0.5179, 0.4344, 0.9281], ["Dy", 0.2773, 0.7552, 0.8299], ["O", 0.8179, 0.4627, 0.7198], ["O", 0.5207, 0.476, 0.4981], ["Nd", 0.2034, 0.548, 0.7691], ["Nd", 0.145, 0.2796, 0.703], ["O", 0.0225, 0.276, 0.5615], ["O", 0.377, 0.661, 0.4831], ["O", 0.7211, 0.9131, 0.8129], ["Dy", 0.5175, 0.734, 0.8918], ["O", 0.407, 0.088, 0.6372], ["O", 0.6012, 0.7486, 0.6849], ["O", 0.1586, 0.3779, 0.9124], ["O", 0.2068, 0.4805, 0.5461], ["O", 0.8302, 0.0603, 0.5573], ["O", 0.1165, 0.71, 0.8055], ["O", 0.9209, 0.3791, 0.9762], ["O", 0.1662, 0.1457, 0.8869], ["Nd", 0.4704, 0.349, 0.7259], ["O", 0.1523, 0.095, 0.6988], ["O", 0.3381, 0.2911, 0.483], ["Nd", 0.2689, 0.0248, 0.7579], ["Dy", 0.5471, 0.0391, 0.9269], ["Nd", 0.1465, 0.7452, 0.6098], ["O", 0.3894, 0.3413, 0.8894], ["Nd", 0.7435, 0.514, 0.4954], ["O", 0.9896, 0.9582, 0.5048], ["O", 0.1826, 0.3944, 0.8283], ["O", 0.7094, 0.0571, 0.9544], ["O", 0.4473, 0.3562, 0.7983], ["Dy", 0.3854, 0.5403, 0.5382], ["O", 0.2575, 0.3521, 0.648], ["O", 0.727, 0.263, 0.601], ["O", 0.8461, 0.8562, 0.9844], ["O", 0.4199, 0.5907, 0.9092], ["O", 0.925, 0.0758, 0.8089], ["O", 0.8912, 0.7686, 0.7771], ["O", 0.7513, 0.2269, 0.8778], ["Nd", 0.7763, 0.2355, 0.9396], ["Nd", 0.0084, 0.6126, 0.8516], ["O", 0.7699, 0.4614, 0.5567], ["O", 0.5082, 0.1575, 0.5604], ["O", 0.6156, 0.2285, 0.7069], ["Nd", 0.5235, 0.7866, 0.5139], ["O", 0.5818, 0.0506, 0.8667], ["O", 0.2639, 0.1911, 0.5663], ["O", 0.0532, 0.8486, 0.9486], ["Nd", 0.5297, 0.9341, 0.8101], ["O", 0.1457, 0.1956, 0.7676], ["Dy", 0.8591, 0.59, 0.7621], ["O", 0.39, 0.1728, 0.734], ["Nd", 0.3939, 0.2632, 0.6104], ["O", 0.9658, 0.1833, 0.9344], ["Nd", 0.5308, 0.5478, 0.7978], ["O", 0.0061, 0.3516, 0.6561], ["O", 0.1364, 0.1513, 0.4723], ["O", 0.3741, 0.0895, 0.9211], ["O", 0.9016, 0.9773, 0.8865], ["O", 0.5208, 0.449, 0.6595], ["O", 0.3214, 0.8681, 0.9759], ["O", 0.3513, 0.9435, 0.7027], ["O", 0.1835, 0.638, 0.8802], ["O", 0.3449, 0.1054, 0.8181], ["O", 0.3731, 0.7166, 0.6532], ["Dy", 0.2867, 0.4879, 0.8725], ["Nd", 0.3768, 0.0178, 0.5555], ["Nd", 0.0498, 0.2856, 0.8652], ["Nd", 0.4235, 0.7742, 0.7222], ["O", 0.6774, 0.1834, 0.8009], ["Nd", 0.3256, 0.5486, 0.6741], ["Nd", 0.9849, 0.0742, 0.7451], ["O", 0.4129, 0.6963, 0.5629], ["O", 0.7649, 0.5288, 0.6406], ["O", 0.7112, 0.8543, 0.4954], ["O", 0.6098, 0.4441, 0.8648], ["Nd", 0.1138, 0.4199, 0.6072], ["Dy", 0.0285, 0.4864, 0.9403], ["Nd", 0.8634, 0.1993, 0.6494], ["Nd", 0.0511, 0.773, 0.7296], ["Nd", 0.2345, 0.9932, 0.6542], ["O", 0.8289, 0.5631, 0.8248], ["O", 0.3722, 0.8435, 0.8756], ["Nd", 0.1777, 0.2915, 0.5202], ["O", 0.6243, 0.6553, 0.4667], ["O", 0.1019, 0.9285, 0.7666], ["O", 0.458, 0.574, 0.7327], ["Nd", 0.6479, 0.5638, 0.699], ["O", 0.3676, 0.3638, 0.9745], ["O", 0.7464, 0.0384, 0.6466], ["O", 0.5894, 0.1487, 0.4642], ["Dy", 0.2964, 0.0184, 0.8708], ["Nd", 0.8434, 0.8009, 0.9193], ["O", 0.9901, 0.0662, 0.6278], ["Dy", 0.7716, 0.5118, 0.8848], ["O", 0.8976, 0.2137, 0.7136], ["Nd", 0.8378, 0.2749, 0.5466], ["Dy", 0.2803, 0.242, 0.9289], ["O", 0.9266, 0.6224, 0.9199], ["O", 0.528, 0.9099, 0.573]]}, "structure_after_r2scan": {"lattice_angstrom": [[12.219, 0.0, 0.0], [0.0, 12.219, 0.0], [0.0, 0.0, 34.681]], "sites_fractional": [["In", 0.0308, 0.0139, 0.4536], ["In", 0.2501, 0.2228, 0.4373], ["In", 0.9965, 0.5092, 0.4348], ["In", 0.2382, 0.6807, 0.4507], ["In", 0.4973, 0.0044, 0.4476], ["In", 0.7154, 0.2292, 0.4417], ["In", 0.4884, 0.5423, 0.448], ["In", 0.7259, 0.7582, 0.4451], ["As", 0.1237, 0.3681, 0.3985], ["As", 0.3775, 0.11, 0.3944], ["As", 0.134, 0.8641, 0.408], ["As", 0.3658, 0.6194, 0.3927], ["As", 0.6149, 0.3851, 0.401], ["As", 0.8763, 0.1178, 0.4056], ["As", 0.6141, 0.8815, 0.3979], ["As", 0.863, 0.64, 0.3984], ["In", 0.9923, 0.2438, 0.355], ["In", 0.2414, 0.987, 0.3545], ["In", 0.004, 0.7574, 0.356], ["In", 0.2427, 0.4902, 0.3511], ["In", 0.5023, 0.2535, 0.3543], ["In", 0.752, 0.0016, 0.355], ["In", 0.4978, 0.7505, 0.3525], ["In", 0.746, 0.4975, 0.3545], ["As", 0.125, 0.125, 0.3083], ["As", 0.375, 0.375, 0.3083], ["As", 0.125, 0.625, 0.3083], ["As", 0.375, 0.875, 0.3083], ["As", 0.625, 0.125, 0.3083], ["As", 0.875, 0.375, 0.3083], ["As", 0.625, 0.625, 0.3083], ["As", 0.875, 0.875, 0.3083], ["In", 0.0, 0.0, 0.2642], ["In", 0.25, 0.25, 0.2642], ["In", 0.0, 0.5, 0.2642], ["In", 0.25, 0.75, 0.2642], ["In", 0.5, 0.0, 0.2642], ["In", 0.75, 0.25, 0.2642], ["In", 0.5, 0.5, 0.2642], ["In", 0.75, 0.75, 0.2642], ["As", 0.125, 0.375, 0.2202], ["As", 0.375, 0.125, 0.2202], ["As", 0.125, 0.875, 0.2202], ["As", 0.375, 0.625, 0.2202], ["As", 0.625, 0.375, 0.2202], ["As", 0.875, 0.125, 0.2202], ["As", 0.625, 0.875, 0.2202], ["As", 0.875, 0.625, 0.2202], ["In", 0.0, 0.25, 0.1762], ["In", 0.25, 0.0, 0.1762], ["In", 0.0, 0.75, 0.1762], ["In", 0.25, 0.5, 0.1762], ["In", 0.5, 0.25, 0.1762], ["In", 0.75, 0.0, 0.1762], ["In", 0.5, 0.75, 0.1762], ["In", 0.75, 0.5, 0.1762], ["As", 0.125, 0.125, 0.1321], ["As", 0.375, 0.375, 0.1321], ["As", 0.125, 0.625, 0.1321], ["As", 0.375, 0.875, 0.1321], ["As", 0.625, 0.125, 0.1321], ["As", 0.875, 0.375, 0.1321], ["As", 0.625, 0.625, 0.1321], ["As", 0.875, 0.875, 0.1321], ["In", 0.9989, 0.0032, 0.0881], ["In", 0.249, 0.2505, 0.0864], ["In", 0.0039, 0.4962, 0.0842], ["In", 0.255, 0.7454, 0.0854], ["In", 0.501, 0.9997, 0.0887], ["In", 0.753, 0.2478, 0.0867], ["In", 0.5013, 0.5049, 0.0858], ["In", 0.7536, 0.742, 0.0853], ["As", 0.1278, 0.366, 0.0382], ["As", 0.3793, 0.1239, 0.0425], ["As", 0.1346, 0.8885, 0.0458], ["As", 0.3905, 0.636, 0.0369], ["As", 0.6335, 0.3793, 0.0417], ["As", 0.8838, 0.1292, 0.0404], ["As", 0.6179, 0.8725, 0.0441], ["As", 0.8873, 0.6287, 0.0367], ["In", 0.0166, 0.2292, 0.987], ["In", 0.2542, 0.0086, 0.9951], ["In", 0.9973, 0.7968, 0.9987], ["In", 0.2654, 0.4959, 0.9989], ["In", 0.4878, 0.2665, 0.0015], ["In", 0.759, 0.9855, 0.0042], ["In", 0.4743, 0.8119, 0.9907], ["In", 0.7861, 0.4721, 0.9955], ["Nd", 0.5507, 0.2522, 0.8411], ["Dy", 0.7771, 0.0684, 0.8386], ["O", 0.7769, 0.8005, 0.5949], ["O", 0.3508, 0.8607, 0.7862], ["O", 0.7103, 0.4386, 0.942], ["O", 0.8485, 0.6737, 0.7009], ["O", 0.2225, 0.9101, 0.5885], ["Nd", 0.2143, 0.7577, 0.9273], ["Nd", 0.738, 0.8209, 0.7276], ["O", 0.0864, 0.8211, 0.6613], ["O", 0.9009, 0.4499, 0.48], ["O", 0.1586, 0.567, 0.6466], ["Nd", 0.5384, 0.7344, 0.6169], ["O", 0.1658, 0.594, 0.9642], ["O", 0.853, 0.651, 0.5285], ["Dy", 0.2766, 0.2707, 0.792], ["Dy", 0.7378, 0.7376, 0.8237], ["O", 0.997, 0.576, 0.5936], ["O", 0.9445, 0.4346, 0.883], ["Nd", 0.7293, 0.2731, 0.7443], ["Nd", 0.487, 0.0628, 0.6974], ["Dy", 0.8076, 0.6194, 0.5912], ["O", 0.0207, 0.5655, 0.7402], ["O", 0.2635, 0.3954, 0.736], ["O", 0.5435, 0.8588, 0.938], ["Nd", 0.5163, 0.2657, 0.5112], ["Dy", 0.8505, 0.8488, 0.5363], ["O", 0.2461, 0.6697, 0.7246], ["O", 0.106, 0.5938, 0.4732], ["O", 0.9006, 0.9111, 0.7083], ["O", 0.9983, 0.836, 0.5804], ["Dy", 0.0498, 0.025, 0.9143], ["Nd", 0.8987, 0.8949, 0.6397], ["Nd", 0.0679, 0.9996, 0.5639], ["O", 0.5465, 0.7438, 0.8287], ["O", 0.7133, 0.301, 0.4976], ["O", 0.4835, 0.3758, 0.5723], ["O", 0.5518, 0.2348, 0.9471], ["Nd", 0.999, 0.8958, 0.8237], ["O", 0.1498, 0.1211, 0.9679], ["Nd", 0.001, 0.532, 0.528], ["O", 0.6293, 0.5908, 0.5867], ["Nd", 0.6716, 0.0416, 0.5873], ["O", 0.3355, 0.5864, 0.8178], ["O", 0.4335, 0.9326, 0.4974], ["Dy", 0.6399, 0.42, 0.6087], ["Nd", 0.9341, 0.5061, 0.6789], ["O", 0.5578, 0.924, 0.7398], ["O", 0.9031, 0.7643, 0.8553], ["O", 0.6788, 0.6575, 0.7651], ["O", 0.699, 0.6877, 0.8884], ["O", 0.148, 0.9185, 0.8682], ["O", 0.6143, 0.4238, 0.7518], ["Nd", 0.5172, 0.4246, 0.9231], ["Dy", 0.2711, 0.7531, 0.8278], ["O", 0.8172, 0.4441, 0.7238], ["O", 0.5225, 0.4578, 0.4989], ["Nd", 0.1939, 0.5477, 0.7682], ["Nd", 0.1684, 0.2639, 0.7001], ["O", 0.0167, 0.3319, 0.5532], ["O", 0.3736, 0.639, 0.4863], ["O", 0.7115, 0.914, 0.817], ["Dy", 0.5121, 0.7335, 0.8908], ["O", 0.3954, 0.0707, 0.6353], ["O", 0.6037, 0.739, 0.6841], ["O", 0.1588, 0.3797, 0.9131], ["O", 0.2308, 0.4451, 0.5532], ["O", 0.8281, 0.0425, 0.5541], ["O", 0.1088, 0.7048, 0.8048], ["O", 0.921, 0.3812, 0.9745], ["O", 0.1733, 0.148, 0.8854], ["Nd", 0.4617, 0.3484, 0.7239], ["O", 0.1358, 0.08, 0.6971], ["O", 0.338, 0.2802, 0.4851], ["Nd", 0.2536, 0.0178, 0.7573], ["Dy", 0.5422, 0.0506, 0.9244], ["Nd", 0.1355, 0.7265, 0.61], ["O", 0.3868, 0.3313, 0.8867], ["Nd", 0.7253, 0.5022, 0.5015], ["O", 0.9917, 0.9388, 0.5043], ["O", 0.1769, 0.3928, 0.8276], ["O", 0.703, 0.0635, 0.9563], ["O", 0.4414, 0.351, 0.7953], ["Dy", 0.3957, 0.5196, 0.5418], ["O", 0.2703, 0.3461, 0.6475], ["O", 0.7385, 0.2447, 0.6013], ["O", 0.849, 0.8591, 0.9808], ["O", 0.4228, 0.5829, 0.9065], ["O", 0.9238, 0.0668, 0.8048], ["O", 0.8789, 0.7654, 0.7755], ["O", 0.7085, 0.1913, 0.8808], ["Nd", 0.7688, 0.2322, 0.9373], ["Nd", 0.003, 0.6133, 0.8514], ["O", 0.7842, 0.4442, 0.5597], ["O", 0.5061, 0.1398, 0.562], ["O", 0.5889, 0.2171, 0.7066], ["Nd", 0.5203, 0.7735, 0.5154], ["O", 0.5146, 0.048, 0.8626], ["O", 0.2509, 0.1614, 0.5684], ["O", 0.0567, 0.8531, 0.9443], ["Nd", 0.5238, 0.9283, 0.8066], ["O", 0.1357, 0.1909, 0.7639], ["Dy", 0.8508, 0.5818, 0.763], ["O", 0.3583, 0.176, 0.728], ["Nd", 0.3844, 0.245, 0.6076], ["O", 0.959, 0.1858, 0.93], ["Nd", 0.5224, 0.5432, 0.7939], ["O", 0.0186, 0.3335, 0.6589], ["O", 0.1296, 0.1465, 0.4735], ["O", 0.3626, 0.0787, 0.9279], ["O", 0.9014, 0.9767, 0.8834], ["O", 0.5258, 0.4455, 0.662], ["O", 0.3175, 0.8594, 0.9748], ["O", 0.3366, 0.9352, 0.7034], ["O", 0.1764, 0.63, 0.8801], ["O", 0.3277, 0.1053, 0.8136], ["O", 0.3815, 0.7103, 0.6542], ["Dy", 0.286, 0.4875, 0.8705], ["Nd", 0.3856, 0.9936, 0.5631], ["Nd", 0.0579, 0.2923, 0.867], ["Nd", 0.4222, 0.7702, 0.7198], ["O", 0.6771, 0.1795, 0.7998], ["Nd", 0.3239, 0.5472, 0.6765], ["Nd", 0.9802, 0.0674, 0.7412], ["O", 0.4268, 0.6798, 0.5638], ["O", 0.7705, 0.5068, 0.6435], ["O", 0.7068, 0.8351, 0.4978], ["O", 0.6116, 0.4322, 0.8638], ["Nd", 0.1204, 0.4176, 0.6103], ["Dy", 0.0282, 0.4923, 0.9391], ["Nd", 0.8763, 0.1819, 0.6464], ["Nd", 0.0337, 0.7673, 0.7288], ["Nd", 0.2183, 0.9717, 0.6548], ["O", 0.8257, 0.5638, 0.8258], ["O", 0.353, 0.8261, 0.8795], ["Nd", 0.1828, 0.2745, 0.5242], ["O", 0.6164, 0.644, 0.4684], ["O", 0.0923, 0.9204, 0.7644], ["O", 0.4562, 0.5727, 0.732], ["Nd", 0.6498, 0.5548, 0.6998], ["O", 0.3669, 0.3695, 0.9726], ["O", 0.7612, 0.0266, 0.6433], ["O", 0.5842, 0.1398, 0.4644], ["Dy", 0.3057, 0.0205, 0.8694], ["Nd", 0.844, 0.8014, 0.9157], ["O", 0.0019, 0.0513, 0.6225], ["Dy", 0.7682, 0.5145, 0.8845], ["O", 0.8666, 0.187, 0.7103], ["Nd", 0.8385, 0.2646, 0.5461], ["Dy", 0.28, 0.2416, 0.9291], ["O", 0.9228, 0.627, 0.9197], ["O", 0.5378, 0.8901, 0.5759]]}, "definitions": "The barrier for holes is the channel's valence edge less the insulator's, and that for electrons is the insulator's conduction edge less the channel's. By our own rule, the glass's valence edge passes over one filled level for every 20 anions, which in oxides usually puts it 0.2 to 0.7 eV under the highest, and with nitrogen can put it further. Its conduction edge passes over up to as many empty levels that are spread over fewer than ten atoms.", "run_times": ["r²SCAN and HSE06 on the channel's crystal in our DFT code (8 atoms): 52 s on 16 vCPUs (AMD EPYC).", "melt, quench and vibrations of the glass with PET-MAD, 6 runs (100 atoms): 1,893 to 3,154 s each on 4 vCPUs (AMD EPYC).", "r²SCAN relaxation of the glass in our DFT code, 6 runs (100 atoms): 210 to 644 s each on 16 vCPUs (Intel Xeon).", "levels of the glass in our DFT code, once with HSE06 and twice with dielectric-dependent PBE0, 6 runs (100 atoms): 318 to 732 s each on 16 vCPUs (Intel Xeon).", "melt and quench of the insulator on the channel with PET-MAD, 10 runs (240 atoms): 828 to 2,774 s each on 16 vCPUs (AMD EPYC, Intel Xeon).", "r²SCAN relaxation of the stack in our DFT code, 10 runs (240 atoms): 406 to 1,346 s each on 16 vCPUs (AMD EPYC, Intel Xeon)."]}